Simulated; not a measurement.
{"formula": "Cu7Ag", "space_group": "I4/mmm", "property": "optical response and colour of a metal", "method": {"name": "r²SCAN", "program": "dft", "known_error": "In our tests on 21 metals, its reflectance near 633 nm missed the measured one by 4 percentage points in the median, but by 19 to 28 in copper, TiN and AuAl₂, and in an earlier test by 38 in VN."}, "notes": ["The spectrum is that of independent particles, without local fields or spin–orbit coupling. The free electrons' damping isn't calculated, but taken as 0.1 eV. The transitions between bands are smeared by 0.1 eV, and their lifetimes, which would smooth peaks and dips, are left out.", "A reflectance is a flat surface's at normal incidence, and the colour is that of its mirror reflection in daylight. They and ε are means over polarisations. The film is free-standing and has that mean ε, and the sunlight is AM1.5G. The sphere is far smaller than the wavelength, and a value for a range is a mean over photon energy.", "r²SCAN puts the filled d bands of Cu too high, so any transitions from them begin too low, in a true metal by some tenths of an eV.", "The lowest plasmon is taken as the first energy at which ε₁ rises through zero with an ε₂ under 2, or under 5 if that zero is sharp."], "structure": {"cell": {"a": 3.659, "c": 14.571}, "sites": [["Cu", "2a", 0, 0, 0], ["Cu", "4e", 0, 0, 0.2501], ["Cu", "8g", 0, 0.5, 0.1314], ["Ag", "2b", 0, 0, 0.5]], "relaxed_in": "r²SCAN", "starting_structure": "a calculated one from the Open Quantum Materials Database"}, "values": {"unscreened_plasma_energy_of_free_electrons_eV": 8.88, "least_unscreened_plasma_energy_over_polarisations_eV": 8.81, "polarisation_of_plasmon_and_onset": "none, as they are those of the mean ε", "lowest_plasmon_eV": null, "interband_onset_eV": null, "reflectance_percent": {"450 nm": 57, "550 nm": 66, "633 nm": 72, "650 nm": 74}, "permittivity_at_633_nm": {"ε1": -10, "ε2": 7.8}, "interband_ε2": {"0.5 eV": 9.3, "0.75 eV": 2.4, "1 eV": 0.95, "1.25 eV": 0.47, "1.5 eV": 0.3, "2 eV": 7.1, "3 eV": 6.3, "5 eV": 6.3}, "plasmonic_quality_−ε1/ε2_at_633_nm": 1.3, "colour_CIELAB": {"L*": 85, "a*": 1, "b*": 8, "C*": 8}, "sunlight_absorbed_by_an_opaque_piece_percent": 19, "daylight_through_a_10_nm_film_percent": 41, "width_of_hyperbolic_range_eV": 0.0, "absorption_of_a_small_sphere_in_water_um2_per_um3": {"400 to 700 nm": 29, "700 to 1350 nm": 1.0}, "mean_interband_ε2_from_800_to_2500_nm": 1.8}, "ground_state": {"method": "r²SCAN", "program": "dft", "energy_above_hull_meV_per_atom": 55, "magnetic_order": "none"}, "notes_on_the_results": {"notes": ["The DFT code found the electrons' ground state again for the spectrum, with its own PAW datasets, at the structure that an earlier build had relaxed. The spectrum's ε₁ includes, at each photon energy, the part from the empty bands above those that are summed, and from the atoms' cores where their datasets allow that.", "The free electrons' plasma energy is 8.88 eV (8.9 across c and 8.8 along c). The mean ε₁ first rises through zero at 9.28 eV, but with an ε₂ of 2.0 that is too damped to count as a plasmon. With such a loss a zero counts only if its width is under a fifth of its energy, and this one's width is 8.33 eV. The mean ε has no plasmon up to 21 eV.", "Up to 8 eV, the mean ε₂ of the transitions between bands has local peaks of 7.5 at 2.2 eV and 6.7 at 4.7 eV. It is already over 1 at 0.3 eV, the lowest energy that is looked at, so no onset is given. But it falls under 1 higher up. Counting only energies below 5 eV, it stays there longest from 0.99 eV, and that stretch ends at 1.66 eV.", "Between 0.5 and 5 eV, a small sphere of it in water absorbs with its most prominent peak at 3.92 eV, where its cross-section for each volume is 70 μm² per μm³ and ε is −1.8 + 5.3i. The sphere's plasmon needs ε₁ near −3.5 and a small ε₂."]}, "run_times": {"this_property": ["r²SCAN single point with independent-particle optics (8 atoms, 576 k-points, 32 empty bands, k·p interpolation between the k-points): 45 s on 16 vCPUs (Intel Xeon)."]}}